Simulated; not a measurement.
{"formula": "ZnSnAs0.208P1.792", "space_group": "I-42d", "property": "random alloy", "of": {"alloy": "ZnSn(As1-xPx)2", "x": 0.896}, "method": {"name": "r²SCAN+rVV10 on a special quasirandom cell of 96 atoms, at 0 K and without the entropy of mixing; the gap is HSE06's without spin–orbit coupling, self-consistent on one k-point, plus what a dense mesh adds in the end members, and with degenerate band edges averaged", "program": "The DFT code, and icet 4.0 for the arrangement", "known_error": "In our tests on 14 alloys of tetrahedral semiconductors, the gap (with spin–orbit coupling, where that was calculated) was on average 0.2 eV narrower than the measured one (mostly at low temperature); outside the nitrides the bowing was on average 0.1 eV off, and usually too small; and six alloys' interaction parameters lay on average 0.03 eV from those fitted to phase diagrams, usually above."}, "notes": ["A point with no name holds a band edge of an end member, and in the alloy may lie on a valley's slope.", "The distances are means over each shared site's 4 nearest atoms.", "Coordinates of k are in the reciprocal axes of the conventional cell."], "structure": {"cell": {"a": 5.652, "c": 11.331}, "sites": [["Zn", "4a", 0, 0, 0], ["Sn", "4b", 0, 0, 0.5], [{"As": 0.104, "P": 0.896}, "8d", 0.2274, 0.25, 0.125]], "relaxed_in": "r²SCAN+rVV10", "starting_structure": "one between the relaxed ZnSnAs2 and ZnSnP2, both begun in the structure of ZnSnAs2, which is a measured one from the Crystallography Open Database"}, "values": {"band_gap_eV": 1.62, "band_gap_with_spin_orbit_eV": 1.59, "gap_type": "direct", "valence_top_at": "Γ", "conduction_bottom_at": "Γ", "gaps_to_the_conduction_edge_at_other_points_eV": {"zone-boundary point k = (0.5, 0.5, 0)": 1.84, "near k = (0.07, 0, 1)": 1.92}, "bowing_at_this_x_eV": 0.1, "end_members_gaps_in_this_structure_eV": {"ZnSnAs2": 0.76, "ZnSnP2": 1.73}, "mixing_energy_meV_per_atom": 1.5, "interaction_parameter_eV_per_shared_site": 0.033, "formation_energy_eV_per_atom": -0.263, "density_g_per_cm3": 4.68, "volume_Å3_per_atom": 22.62, "volume_above_vegards_law_percent": 0.0, "mean_nearest_neighbour_distances_Å": {"Zn–As": 2.45, "Zn–P": 2.37, "Sn–As": 2.59, "Sn–P": 2.52}}, "ground_state": {"method": "r²SCAN+rVV10", "program": "dft", "energy_above_hull_meV_per_atom": 2}, "notes_on_the_results": {"notes": ["The gap with spin–orbit coupling is HSE06's, less the 0.03 eV that the coupling takes from r²SCAN+rVV10's gap in this cell.", "The structure is the supercell's average, in ZnSnAs2's symmetry, and the atoms lie up to 0.11 Å from its sites. A learned potential took the relaxation's first steps, and DFT finished it.", "The formation energy is relative to hcp Zn, grey Sn, black P (measured enthalpies usually start from red P or else from white P, which lies higher) and grey As."]}, "run_times": {"this_property": ["r²SCAN+rVV10 single point, 6 runs (8 atoms): from 6 s (75 k-points) to 12 s (75 k-points, spin-polarised) on 4 vCPUs (AMD EPYC), summing to 54 s.", "r²SCAN+rVV10 relaxation (8 atoms, 5×5×5 k-mesh, 5 steps): 11 s on 4 vCPUs (AMD EPYC).", "r²SCAN+rVV10 single point with band energies, 2 runs (8 atoms, 147 k-points): 7 s (bands at 3 k-points) and 15 s (bands at 70 k-points) on 4 vCPUs (AMD EPYC).", "r²SCAN+rVV10+SOC single point with band energies, 2 runs (8 atoms, 75 k-points): 11 s (bands at 8 k-points) and 13 s (with a search for the band edges over many further k-points) on 16 vCPUs (AMD EPYC).", "The learned potential PET-MAD, first guess at the structure, which DFT may not use (8 atoms): 8 s on 4 vCPUs (AMD EPYC).", "r²SCAN+rVV10 single point, 4 runs (8 atoms): from 10 s (200 k-points) to 14 s (96 k-points) on 4 vCPUs (AMD EPYC), summing to 47 s.", "r²SCAN+rVV10 relaxation (8 atoms, 75 k-points, 5 steps): 13 s on 4 vCPUs (AMD EPYC).", "r²SCAN+rVV10 relaxation (96 atoms, 2×2×2 k-mesh, 4 steps): 88 s on 16 vCPUs (AMD EPYC).", "r²SCAN+rVV10 single point with band energies, 4 runs (8 atoms): from 4 s (75 k-points, bands at 16 k-points) to 11 s (75 k-points, bands at 38 k-points) on 4 vCPUs (AMD EPYC), summing to 33 s.", "r²SCAN+rVV10 single point with band energies (96 atoms, 1 k-point, bands at 7 k-points): 57 s on 16 vCPUs (AMD EPYC).", "The learned potential PET-MAD, relaxations of the shaken end members, with the choice of their supercell (96 atoms): 95 s on 4 vCPUs (AMD EPYC).", "HSE06 single point with band energies, 4 runs (8 atoms, bands at 5 k-points): from 16 s to 23 s (both of those: 75 k-points) on 16 vCPUs (AMD EPYC), summing to 77 s.", "icet and the learned potential PET-MAD, search for a special quasirandom structure, and its relaxation to start DFT from (96 atoms): 48 s on 4 vCPUs (AMD EPYC).", "r²SCAN+rVV10+SOC single point with band energies, 2 runs (8 atoms, 12 k-points, bands at 5 k-points): 18 to 24 s each on 4 vCPUs (AMD EPYC).", "r²SCAN+rVV10+SOC single point with band energies (96 atoms, 1 k-point, bands at 1 k-point): 56 s on 16 vCPUs (AMD EPYC).", "HSE06 single point with unfolded bands (96 atoms, 1 k-point, bands at 3 k-points): 51 min on 16 vCPUs (AMD EPYC).", "Together these used 15 vCPU-hours.", "Of these, the runs added for a random alloy's supercell (methods run: r²SCAN+rVV10, a learned potential, HSE06, r²SCAN+rVV10+SOC) used 15 vCPU-hours.", "A calculation may also rest on runs that weren't added for it.", "Its runs, timed or not, include those on its pure end members."]}}